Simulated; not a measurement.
{"formula": "La2RuPd3Ge4", "space_group": "P-4m2", "property": "electric field gradients and quadrupole couplings", "method": {"name": "r²SCAN", "program": "our DFT code", "known_error": "In our tests on 74 crystals, 83 quadrupole couplings of various elements lay typically 10% from the measured ones, and within 25% four times in five, though small ones can be far off."}, "notes": ["The gradients are for atoms at rest. Vzz is the tensor's principal value of largest size. A coupling is the size of eQVzz/h, for the isotope's tabulated quadrupole moment Q (Stone, IAEA, INDC(NDS)-0833, 2021). A site's number counts its element's sites in the structure's order."], "caution": "Some of these results are doubtful; see the notes after them.", "structure": {"cell": {"a": 4.295, "c": 10.386}, "sites": [["La", "2g", 0, 0.5, 0.2552], ["Ru", "1a", 0, 0, 0], ["Pd", "1b", 0.5, 0.5, 0], ["Pd", "2g", 0, 0.5, 0.6303], ["Ge", "1c", 0.5, 0.5, 0.5], ["Ge", "1d", 0, 0, 0.5], ["Ge", "2g", 0, 0.5, 0.8742]], "relaxed_in": "r²SCAN", "starting_structure": "a calculated one from the Alexandria database"}, "values": {"sites": {"La": {"Vzz_1e21_V_per_m2": 2.27, "asymmetry": 0.89, "Vzz_axis": "along c", "isotope": "139La", "quadrupole_coupling_size_MHz": 11.3, "highest_NQR_line_MHz": 2.22}, "Ru": {"Vzz_1e21_V_per_m2": -2.78, "asymmetry": 0.0, "isotope": "101Ru", "quadrupole_coupling_size_MHz": 31.0, "highest_NQR_line_MHz": 9.29}, "Pd1": {"Vzz_1e21_V_per_m2": 1.87, "asymmetry": 0.0, "isotope": "105Pd", "quadrupole_coupling_size_MHz": 29.9, "highest_NQR_line_MHz": 8.97}, "Pd2": {"Vzz_1e21_V_per_m2": -0.85, "asymmetry": 0.91, "isotope": "105Pd", "quadrupole_coupling_size_MHz": 13.5, "highest_NQR_line_MHz": 3.62}, "Ge1": {"Vzz_1e21_V_per_m2": -10.7, "asymmetry": 0.0, "isotope": "73Ge", "quadrupole_coupling_size_MHz": 50.7, "highest_NQR_line_MHz": 8.46}, "Ge2": {"Vzz_1e21_V_per_m2": -10.8, "asymmetry": 0.0, "isotope": "73Ge", "quadrupole_coupling_size_MHz": 51.3, "highest_NQR_line_MHz": 8.55}, "Ge3": {"Vzz_1e21_V_per_m2": 3.95, "asymmetry": 0.07, "isotope": "73Ge", "quadrupole_coupling_size_MHz": 18.7, "highest_NQR_line_MHz": 3.12}}}, "ground_state": {"method": "r²SCAN", "program": "our DFT code", "energy_above_hull_meV_per_atom": 19, "magnetic_order": "none"}, "notes_on_the_results": {"notes": ["The gradient at Pd1 and Pd2 is what is left of large parts that cancel. In our repeats of gradients over 0.3 × 10²¹ V/m² that passed our other checks, our DFT code's and VASP's sizes differed by over a quarter at 3 of 36 sites of Pd and 12 of 55 of Pt.", "At Ru, Pd1, Pd2, Ge1, Ge2 and Ge3, a coarser mesh of k-points may change the gradient by up to a quarter, or by 0.04 × 10²¹ V/m² where it is small.", "Where the asymmetry is near 1, Vzz's sign and axis say little."]}, "run_times": {"this_property": ["Our DFT code, r²SCAN single point with electric field gradients (10 atoms, 2,048 k-points): 34 s on 16 vCPUs (AMD EPYC).", "Our DFT code, r²SCAN single point with electric field gradients (10 atoms, 968 k-points): 61 s on 4 vCPUs (AMD EPYC).", "Together these used 13 vCPU-minutes."]}}